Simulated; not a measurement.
{"title": "HBr turning OH into H₂O, on Ir(111), with a quarter layer of O in fcc hollows (2×2) (after 1 HBr)", "sort": "an anion's removal by an acid", "process": "chemical etching, by neutral molecules or atoms in a vacuum, with no ions, light or solvent", "equation": "*Ir + *OH + HBr(g) → *Ir–Br + H₂O(g)", "notation": "A star marks an atom that is bound to the rest of the solid, a dot a dangling bond, and (g) one molecule or atom in the gas. A cation is written with every halogen that touches it, shared ones included, and without its other anions, so that isn't its valence.", "surface": "Ir(111), with a quarter layer of O in fcc hollows (2×2). The surface had already been through *Ir + *O + HBr(g) → *Ir–Br + *O–H. Each earlier step gave the lowest such product that a search found, whatever its barrier.", "molecules": ["HBr, hydrogen bromide"], "series": [{"series": "A molecule parts over two of the surface's atoms (the etchant: HBr; the proton's relay: none; the earlier steps: 1 × HBr on one anion; the atoms to which its halves are drawn: a cation and OH)", "what_changes": "the surface and its site", "here": "Ir(111), with a quarter layer of O in fcc hollows (2×2); Ir and OH"}, {"series": "A molecule parts over two of the surface's atoms (the etchant: HX; the proton's relay: none; the surface: Ir(111), with a quarter layer of O in fcc hollows (2×2); the earlier steps: 1 × HX on one O; the atoms to which its halves are drawn: Ir and OH)", "what_changes": "the halogen X", "here": "Br"}], "method": {"slab": "The slab was cut from the bulk crystal, with 4 atomic layers. The lowest 2 are held at the bulk's places. For this record DFT relaxed all but the 32 held atoms of the slab's 70 (Ir₆₄HO₄Br), in a periodic cell of 10.84 by 10.84 Å at 120° (1.02 nm²) that is 25 Å high.", "dft": "Plane-wave PAW DFT, with a cutoff of 570 eV (around which the plane waves fade out), a 3×3 mesh of k-points shifted from Γ by 0.5 and 0.5 of a step, Gaussian smearing of 0.2 eV and a dipole correction. Each gas is one molecule in a box, at the same cutoff. Structures were converged on r²SCAN+rVV10's own forces, to 0.03 eV/Å unless a doubt says otherwise, by our optimiser, in which a learned potential only chooses the next point. Each energy is then a single point with a search for lower electronic states, magnetic ones included. The values in rev-vdW-DF2 and RPBE are such single points on r²SCAN+rVV10's structures, and not those methods' own minima or saddles. RPBE has no dispersion term, so can put a state that dispersion binds, as it does a large adsorbed molecule, far too high.", "search": "Paths were searched with the potential PET-MAD (PET-MAD-S 1.6, learned from r²SCAN without spin), with D3(BJ) added. From 8 choices of reacting atoms it relaxed 110 poses with the bonds half made, tried to climb from 22 of them to saddles, and drove the bonds from 10 other starts, and found 7 paths, repeats included. The choices were of these sorts: over two bonded atoms; over two atoms that aren't bonded. One of the lowest paths was then tried in DFT. A lower path, or another reaction altogether, may exist. Any barrier between the gas and the path's start wasn't searched for in DFT. Beside those counts, a second search from 32 new starts, with another learned potential, offered DFT no further path. The lowest product was also sought by a second search, from new starts.", "zero_point_terms": "They are harmonic, from the vibrations of 7 atoms at and around the reacting bonds, with all the others held.", "warnings": "The optimiser's points go through the program's interface for dynamics, which can warn of a trajectory's energy whenever the search jumps to an unrelated structure. A real change of electronic state at a given structure shows against its single point, and is then listed as a doubt."}, "known_errors": ["This sort of step hasn't been checked against measurements. Where 17 saddles from the same search were set against experiments, mostly for small molecules on silicon and metals, r²SCAN+rVV10's energy from the gas was off by 0.38 eV on average (70% of their mean size), and too low in 16. In a related check of 14 measured bonds of H, O, Cl and I atoms to metals, r²SCAN+rVV10 overbound by a mean 12% (28% in the four with a halogen), where RPBE erred by 5%.", "In a random 44 steps with a whole barrier, a harder search from another seed moved that by a mean 0.04 eV (3%), and lowered no highest saddle by over 0.05 eV, but in two it found only a barrier 0.3 or 0.5 eV (5 or 48%) higher. Of eight with a partial or stray path, it lowered one by 1.05 eV (75% of those barriers' mean). Of 11 with no barrier, it gave a saddle in one. ", "Energies are electronic ones, extrapolated to no smearing, with no zero-point, thermal or entropy terms and no spin–orbit coupling. They hold for this slab and coverage, and the slab's size wasn't varied for this case.", "A surface that earlier steps prepared may not be in its lowest form. "], "doubts": ["Some of these results are doubtful; see the notes after them."], "reacting_bonds": {"mechanism_searched": "The molecule's Br goes to Ir. Its H goes to OH, which leaves as H₂O.", "site_and_mechanism": "over two atoms that aren't bonded", "bonds_to_form": ["Ir56–Br71", "O65–H72"], "bonds_to_break": ["Br71–H72"], "bonds_free_to_break_or_stay": ["O65–Ir52", "O65–Ir53"]}, "outcome": "No barrier was found along this path. DFT followed it downhill to the reacted state. It starts 0.11 eV below the reactants apart, with the gas's nearest atom 2.5 Å from one of the surface's. The gas can also stay whole, as the adsorbed complex, and the barrier from that is unknown. The step's largest rise is from the path's end to the products apart. Once what leaves is taken away, Br71 moves by 1.6 Å and bonds to Ir52. No path with both motions was calculated, and one may rise higher.", "values": [{"quantity": "barrier from the path's start to its end, for a later part of the step", "definition": "No saddle was found, in r²SCAN+rVV10. The other methods didn't test that.", "eV": {"r²SCAN+rVV10": 0.0}}, {"quantity": "largest rise", "definition": "Each method's own largest rise from one state to a later one, between the reactants and the products, among the states that it calculated. In r²SCAN+rVV10 it's from the path's end to the products apart.", "eV": {"r²SCAN+rVV10": 0.68, "rev-vdW-DF2": 0.51, "RPBE": 0.04}, "agreement": "The slab's 2 methods with dispersion span 0.17 eV, or 25% of r²SCAN+rVV10's value.", "zero_point_term_to_add_eV": {"r²SCAN+rVV10": -0.1}}, {"quantity": "adsorption energy", "definition": "The energy of the adsorbed complex less that of the reactants apart. It's negative where the gas binds, before it reacts. Only places near the reacting sites were searched.", "eV": {"rev-vdW-DF2": -0.69, "RPBE": 0.01}, "zero_point_term_to_add_eV": {"r²SCAN+rVV10": 0.07}}, {"quantity": "reaction energy", "definition": "The energy of the products apart less that of the reactants apart. It's negative where the step releases energy. The surface after was relaxed from this path's end, and may not be in its lowest form.", "eV": {"r²SCAN+rVV10": -1.58, "rev-vdW-DF2": -1.47, "RPBE": -1.3}, "agreement": "The slab's 2 methods with dispersion agree on the sign, and span 0.11 eV, or 7% of r²SCAN+rVV10's value. RPBE, without dispersion, has the same sign as r²SCAN+rVV10.", "zero_point_term_to_add_eV": {"r²SCAN+rVV10": 0.09}}, {"quantity": "reaction energy before anything leaves", "definition": "The energy of the path's end less that of the reactants apart.", "eV": {"r²SCAN+rVV10": -2.27, "rev-vdW-DF2": -1.98, "RPBE": -1.34}, "agreement": "The slab's 2 methods with dispersion agree on the sign, and span 0.29 eV, or 13% of r²SCAN+rVV10's value. RPBE, without dispersion, has the same sign as r²SCAN+rVV10.", "zero_point_term_to_add_eV": {"r²SCAN+rVV10": 0.19}}, {"quantity": "desorption energy of what leaves", "definition": "The energy of the products apart less that of the path's end. It includes the surface's relaxation afterwards, and no barrier to it was searched for.", "eV": {"r²SCAN+rVV10": 0.68, "rev-vdW-DF2": 0.51, "RPBE": 0.04}, "agreement": "The slab's 2 methods with dispersion agree on the sign, and span 0.17 eV, or 25% of r²SCAN+rVV10's value. RPBE, without dispersion, has the same sign as r²SCAN+rVV10.", "zero_point_term_to_add_eV": {"r²SCAN+rVV10": -0.1}}], "notes": ["The search met a form of the surface 0.07 eV below the one that it began from, and energies count from the lower. A state that doesn't share that form may be too high by about as much.", "A separate search over sites and conformers found no product of this equation alone that lies more than 0.05 eV below this path's."], "states": {"about": "All of these are r²SCAN+rVV10's, unless a key names another method. An atom's number is its place in the cell, and a bonded neighbour is any atom within about 1.3 times the sum of the covalent radii, which at a saddle can be a mere contact. Energies count from the surface before the step, with any arriving gas far away. Stiff vibrations are the harmonic ones above 1300 cm⁻¹, of the atoms around the reacting bonds alone. Where a molecule has no bound empty level, its LUMO is a state of its box. A d band's centre is taken from 10 eV below the Fermi level to 5 eV above. The dipole is the whole cell's, and is positive where its positive end is on top.", "in_order": [{"state": "the surface before the step", "is": "a minimum", "lengths_Å": {"O65–Ir52": 1.98, "O65–Ir53": 3.37}, "stiff_vibrations_per_cm": [3732], "bonded_neighbours_Å": {"Ir52": "O65 1.98, 9 Ir at 2.68 to 2.76", "Ir53": "9 Ir at 2.64 to 2.77, Br69 2.64", "Ir56": "9 Ir at 2.64 to 2.73", "O65": "H70 0.97, Ir52 1.98"}, "bader_charges_e": {"Ir52": 0.33, "Ir53": 0.04, "Ir56": -0.03, "O65": -1.0}, "work_function_eV": 5.53, "d_band_centres_from_the_fermi_level_eV": {"Ir52": -2.75, "Ir53": -2.67, "Ir56": -2.39}, "dipole_e_Å": 0.05}, {"state": "the arriving gas", "is": "a molecule of HBr", "lengths_Å": {"Br71–H72": 1.42}, "stiff_vibrations_per_cm": [2637], "bonded_neighbours_Å": {"Br71": "H72 1.42", "H72": "Br71 1.42"}, "bader_charges_e": {"Br71": -0.13, "H72": 0.13}, "homo_lumo_gap_eV": {"r²SCAN+rVV10": 6.8}}, {"state": "the adsorbed complex", "is": "a minimum off the path, the lowest that was found with the gas whole, which may lie at another site", "lengths_Å": {"Br71–H72": 1.44, "Br71–Ir56": 2.6, "Br71–O65": 2.81}, "stiff_vibrations_per_cm": [2400, 3742], "bonded_neighbours_Å": {"Ir56": "Br71 2.60, 9 Ir at 2.68 to 2.74", "O65": "H70 0.97, Ir52 1.99", "Br71": "H72 1.44, Ir56 2.60", "H72": "Br71 1.44"}, "bader_charges_e": {"Ir56": 0.02, "O65": -1.03, "Br71": 0.02, "H72": 0.18, "sum over the atoms from the gas": 0.2}, "work_function_eV": 5.05, "dipole_e_Å": 0.33}, {"state": "the path's start", "is": "no minimum, but the point from which DFT's free relaxation began, as the potential's search placed it", "energy_eV": -0.11, "lengths_Å": {"Ir56–Br71": 4.97, "O65–H72": 2.46, "Br71–H72": 1.42, "O65–Ir52": 2.14, "O65–Ir53": 2.19}, "other_bonds_since_the_reactants": "Ir53–Br69 parted"}, {"state": "the path's end", "is": "a minimum", "energy_eV": -2.27, "lengths_Å": {"Ir56–Br71": 2.49, "O65–H72": 1.0, "Br71–H72": 2.11, "O65–Ir52": 2.18, "O65–Ir53": 3.63}, "stiff_vibrations_per_cm": [1588, 3134, 3665], "bonded_neighbours_Å": {"Ir52": "O65 2.18, 9 Ir at 2.67 to 2.78", "Ir53": "9 Ir at 2.62 to 2.78", "Ir56": "Br71 2.49, 9 Ir at 2.70 to 2.75", "O65": "H70 0.97, H72 1.00, Ir52 2.18", "Br71": "Ir56 2.49", "H72": "O65 1.00"}, "bader_charges_e": {"Ir52": 0.17, "Ir53": 0.0, "Ir56": 0.06, "O65": -1.13, "Br71": -0.36, "H72": 0.61}, "work_function_eV": 5.45, "dipole_e_Å": 0.1, "other_bonds_since_the_reactants": "Ir53–Br69 parted"}, {"state": "the surface after the step", "is": "a minimum", "lengths_Å": {"Ir56–Br71": 2.56}, "bonded_neighbours_Å": {"Ir52": "Br71 2.58, 9 Ir at 2.66 to 2.77", "Ir53": "9 Ir at 2.61 to 2.77", "Ir56": "Br71 2.56, 9 Ir at 2.68 to 2.78", "Br71": "Ir56 2.56, Ir52 2.58"}, "bader_charges_e": {"Ir52": 0.04, "Ir53": 0.02, "Ir56": 0.03, "Br71": -0.23}, "work_function_eV": 5.49, "dipole_e_Å": 0.07, "other_bonds_since_the_reactants": "Ir52–Br71 formed, and Ir53–Br69 parted"}, {"state": "the leaving gas", "is": "a molecule of H₂O", "lengths_Å": {"O65–H72": 0.96}, "stiff_vibrations_per_cm": [1643, 3811, 3913], "bonded_neighbours_Å": {"O65": "H70 0.96, H72 0.96", "H72": "O65 0.96"}, "bader_charges_e": {"O65": -1.14, "H72": 0.57}, "homo_lumo_gap_eV": {"r²SCAN+rVV10": 7.22}}]}, "structures": {"about": "Positions in Å of the reacting groups and the atoms that hold them, with the vacuum along +z. The minima and saddles are r²SCAN+rVV10's. The slab is periodic in its plane, so two bonded atoms may be printed a cell apart.", "the path's start": "Ir52 1.39 3.90 12.61; Ir53 2.76 6.20 12.60; Ir56 4.09 3.89 12.53; O65 2.16 4.97 14.30; H70 1.45 5.43 14.78; Br71 4.17 4.13 17.49; H72 3.40 4.27 16.30", "the path's end": "Ir52 1.33 3.89 12.60; Ir53 2.76 6.28 12.53; Ir56 4.06 3.92 12.64; O65 1.18 3.90 14.78; H70 0.86 4.78 15.04; Br71 4.23 3.94 15.13; H72 2.11 3.85 15.12"}, "notes_on_the_results": {"doubts": ["By the path's start O65 and Br69 have already moved by over 1 Å, with Ir53–O65 formed, and Ir53–Br69 parted. No saddle was located for that, and one may lie higher."]}, "run_times": ["search for the lowest product with the learned potential PET-MAD and D3(BJ), 2 runs (70 to 72 atoms): 111 to 237 s each on 16 vCPUs (Intel Xeon).", "r²SCAN+rVV10 relaxation, with the learned potential PET-MAD choosing the steps, 16 runs (68 to 72 atoms): 133 to 1,405 s each on 16 vCPUs (AMD EPYC, Intel Xeon, Intel Xeon 6975P-C, Intel Xeon Platinum 8259CL).", "r²SCAN+rVV10 single point, with a search for lower electronic states, 18 runs (68 to 72 atoms): 736 to 8,385 s each on 16 vCPUs (AMD EPYC, Intel Xeon, Intel Xeon 6975P-C, Intel Xeon Platinum 8259CL).", "r²SCAN+rVV10 relaxation of a molecule in the DFT code, with the learned potential PET-MAD choosing the steps, 2 runs (2 to 3 atoms): 16 to 39 s each on 8 vCPUs (AMD EPYC, Intel Xeon).", "r²SCAN+rVV10 single point of a molecule in the DFT code, with a search for lower electronic states, 2 runs (2 to 3 atoms): 19 to 124 s each on 8 vCPUs (AMD EPYC, Intel Xeon).", "relaxations with the learned potential PET-MAD and D3(BJ), 2 runs (69 to 70 atoms): 77 to 81 s each on 8 vCPUs (Intel Xeon).", "search for the step's paths with the learned potential PET-MAD and D3(BJ) (72 atoms): 1,776 s on 16 vCPUs (AMD EPYC).", "starts for a second search with the learned potential PET-MAD and D3(BJ) (72 atoms): 195 s on 8 vCPUs (Intel Xeon).", "searches for saddles and their ends with a learned potential, and not DFT (72 atoms): 116 s on one shared H100.", "r²SCAN+rVV10 search for saddles and their ends in the DFT code, with the learned potential PET-MAD choosing the steps (72 atoms): 762 s on 16 vCPUs (AMD EPYC).", "first guesses at the step's saddles with the learned potential PET-MAD and D3(BJ) (72 atoms): 291 s on 16 vCPUs (AMD EPYC).", "relaxations with a learned potential, and not DFT (69 atoms): 18 s on one shared H100.", "checks of the proposed structures with the learned potential PET-MAD and D3(BJ) (72 atoms): 28 s on 8 vCPUs (AMD EPYC).", "rev-vdW-DF2 single point of a molecule in the DFT code, with a search for lower electronic states, 2 runs (2 to 3 atoms): 18 s each on 8 vCPUs (AMD EPYC).", "RPBE single point of a molecule in the DFT code, with a search for lower electronic states, 2 runs (2 to 3 atoms): 8 to 10 s each on 8 vCPUs (AMD EPYC).", "rev-vdW-DF2 single point, with a search for lower electronic states (70 atoms): 436 s on 16 vCPUs (AMD EPYC).", "RPBE single point, with a search for lower electronic states (70 atoms): 491 s on 16 vCPUs (AMD EPYC).", "rev-vdW-DF2 single points on 3 structures in the DFT code, with a search for lower electronic states (72 atoms): 1,869 s on 16 vCPUs (AMD EPYC).", "RPBE single points on 3 structures in the DFT code, with a search for lower electronic states (72 atoms): 2,199 s on 16 vCPUs (Intel Xeon).", "r²SCAN+rVV10 force constants by finite differences in the DFT code, 4 runs (69 to 72 atoms): 1,038 to 2,696 s each on 16 vCPUs (AMD EPYC, Intel Xeon).", "r²SCAN+rVV10 force constants by finite differences in the DFT code, 2 runs (2 to 3 atoms): 28 to 48 s each on 8 vCPUs (AMD EPYC)."]}